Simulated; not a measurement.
{"formula": "CdSn2O2Br2", "space_group": "C2/m", "property": "band gap", "method": {"name": "HSE06, without phonons or spin–orbit coupling, but for the values that name the coupling", "program": "dft", "known_error": "In our tests on 31 oxides and halides of Zn, Cd, Ga, In, Ge, Sn or Sb, HSE06's gap was nearly always narrower than the measured one, by 0.55 eV on average."}, "notes": ["HSE06's band edges were sought on its k-mesh, at points where the ground state's bands lie at or near their edges, and where its own levels pointed to a narrower gap. So a place that symmetry doesn't fix is usually taken from those bands, and is only rough.", "The change that spin–orbit coupling makes to the gap is from HSE06 made self-consistent with it.", "Coordinates of k are in the reciprocal axes of the conventional cell."], "values": {"band_gap_eV": 2.77, "gap_type": "indirect", "valence_top_at": "near k = (0.9, 0.19, −0.3)", "conduction_bottom_at": "near k = (0.92, 0, −0.57)", "least_direct_gap_eV": 2.88, "least_direct_gap_at": "near k = (1.03, 0, −0.43)", "band_gap_with_spin_orbit_eV": 2.76, "least_direct_gap_with_spin_orbit_eV": 2.87}, "structure": {"cell": {"a": 12.568, "b": 3.725, "c": 8.279, "beta": 125.89}, "sites": [["Cd", "2a", 0, 0, 0], ["Sn", "4i", 0.1822, 0, 0.784], ["O", "4i", 0.2011, 0, 0.0604], ["Br", "4i", 0.4179, 0, 0.7029]], "relaxed_in": "r²SCAN+rVV10", "starting_structure": "a calculated one, made by putting other elements into a structure from the Materials Project or the Crystallography Open Database and relaxing it with the learned potential PET-OMat"}, "ground_state": {"method": "r²SCAN+rVV10", "program": "dft", "energy_above_hull_meV_per_atom": 62, "band_gap_eV": 2.29, "band_gap_with_spin_orbit_eV": 2.27, "magnetic_order": "none"}, "run_times": {"this_property": ["HSE06 single point with band energies, 2 runs (7 atoms): 9 s (24 k-points, bands at 3 k-points) and 11 s (72 k-points, bands at 6 k-points) on 16 vCPUs (AMD EPYC).", "HSE06+SOC single point with band energies (7 atoms, 24 k-points, bands at 3 k-points): 49 s on 16 vCPUs (AMD EPYC).", "Together these used 18 vCPU-minutes."]}}